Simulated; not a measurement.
{"formula": "MgFeRh2C", "space_group": "P4/mmm", "property": "band gap", "method": {"name": "HSE06, without phonons or spin–orbit coupling", "program": "dft", "known_error": "In our tests HSE06 closed several narrow gaps, of up to 0.3 eV, and an optical one of 0.75 eV. A zero can also be false where the real crystal has a lower symmetry."}, "notes": ["The remaining notes are on the crystal's structure and ground state.", "r²SCAN puts the magnetic metals Cr, Fe and Co too low in energy beside many of their compounds, so one that has been made can seem unstable, most of all where that element is among its competing phases.", "r²SCAN can give a metal moments that are too large, or that the real one lacks, and can choose the wrong order."], "values": {"band_gap_eV": 0.0}, "structure": {"cell": {"a": 4.067, "c": 3.847}, "sites": [["Mg", "1a", 0, 0, 0], ["Fe", "1c", 0.5, 0.5, 0], ["Rh", "2e", 0, 0.5, 0.5], ["C", "1d", 0.5, 0.5, 0.5]], "relaxed_in": "r²SCAN", "starting_structure": "a calculated one from the Alexandria database"}, "ground_state": {"method": "r²SCAN", "program": "dft", "energy_above_hull_meV_per_atom": 147, "band_gap_eV": 0.0, "magnetic_order": "antiferromagnetic"}, "run_times": {"this_property": ["HSE06 single point with band energies (10 atoms, 175 k-points, bands at 9 k-points, spin-polarised): 68 s on 16 vCPUs (AMD EPYC).", "HSE06 single point (10 atoms, 175 k-points, spin-polarised): 34 s on 16 vCPUs (AMD EPYC).", "Together these used 27 vCPU-minutes."]}}